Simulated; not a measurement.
{"formula": "ScIn3S6", "space_group": "P2_1/m", "property": "lattice thermal conductivity", "of": {"temperature_K": 600}, "method": {"name": "the phonons' Boltzmann equation with three-phonon, four-phonon and isotope scattering, and wave-like tunnelling between branches, on forces from r²SCAN", "program": "The DFT code, phono3py 4.13 and FourPhonon 1.3, with our own scripts for the force constants", "known_error": "In our tests near 300 K, some in PBEsol, crystals that were too anharmonic for this method or had imaginary modes came out at 0.3 to 4 times the measured value."}, "notes": ["The crystal is taken as perfectly ordered, and any mixing of its elements on one kind of site, as in a solid solution, would usually lower the conductivity, and greatly if their masses differ widely.", "An element's sites are numbered in the order in which the structure lists them.", "Wavevectors q are in the reciprocal axes of the conventional cell.", "The remaining notes are on the crystal's structure and ground state.", "The gap in r²SCAN is typically 20 to 30% too narrow, by our tests."], "caution": "Some of these results are doubtful; see the notes after them.", "values": {"conductivity_W_per_m_K": null}, "structure": {"cell": {"a": 10.662, "b": 3.8, "c": 11.128, "beta": 111.35}, "sites": [["Sc", "2e", 0.1909, 0.25, 0.0446], ["In", "2e", 0.3345, 0.25, 0.4309], ["In", "2e", 0.5907, 0.25, 0.166], ["In", "2e", 0.9843, 0.25, 0.7031], ["S", "2e", 0.1067, 0.25, 0.4537], ["S", "2e", 0.2392, 0.25, 0.8047], ["S", "2e", 0.5646, 0.25, 0.3973], ["S", "2e", 0.5963, 0.25, 0.929], ["S", "2e", 0.7678, 0.25, 0.7552], ["S", "2e", 0.9608, 0.25, 0.093]], "relaxed_in": "r²SCAN", "starting_structure": "a calculated one from the Alexandria database"}, "ground_state": {"method": "r²SCAN", "program": "dft", "energy_above_hull_meV_per_atom": 85, "magnetic_order": "none"}, "notes_on_the_results": {"notes": ["The conductivity isn't settled, since at 600 K the calculated widths of its phonons are on average 10.7% of their frequencies, and we trust this perturbation theory only up to 8%. The fitted force constants give no imaginary phonon.", "The solution itself came to 0.79 W/(m K), as a mean over directions. That and the figures below may be far off, and count as no values. In our tests, crystals that were too anharmonic mostly came out at 0.4 to 0.9 times their measured conductivities, but CuI at 4 times. The force constants were fitted to the forces in 70 randomly displaced supercells, with Born charges found by perturbation theory with r²SCAN.", "By direction, the solution came to 0.85 W/(m K) along a, 0.93 along b and 0.54 along c, and its principal values are 0.54, 0.89 and 0.93. The lowest lies 1° from c.", "The heat capacity is 1.93 MJ/(m³ K). In displacements as large as classical thermal motion's, the cubic forces are 27% of the harmonic ones. The strongest bonds set that figure, which says little of a loosely held atom. Over all the modes, most of which carry little heat, the phonons' widths are on average 10.7% of their frequencies. Four-phonon collisions make 16% of the scattering of those that carry the heat.", "Half of the heat is carried by phonons below 40 cm⁻¹, and nine tenths below 137, in a spectrum that reaches 360. Half is carried by free paths of over 4.4 nm, in modes that hold 0.67% of the heat capacity. Half is carried by phonons that are faster than 2.2 km/s, and half by those that live longer than 1.8 ps. These medians follow whichever modes still carry the heat, so more scattering can raise them.", "By frequency, in steps of 25 cm⁻¹ from zero, the shares of the heat are 14, 47, 14, 9, 4, 2, 1, 1, 1 and 1%, with 4% above 250. By branch, counted from the lowest at each wavevector, the first 6 carry 11, 24, 9, 19, 3 and 4%, and the other 54 together 31%.", "These are the 8 modes with the largest shares of the heat on this mesh of 325 wavevectors, each with its number of equivalent wavevectors, its frequency, speed and lifetime, and their joint share: branch 4 at q = (1/5, 0, 0), ×2, 36 cm⁻¹, 5.3 km/s, 7.0 ps, 5.5%; branch 4 at q = (0, 0, 1/5), ×2, 30 cm⁻¹, 4.6 km/s, 9.0 ps, 5.3%; branch 2 at q = (1/5, 0, 0), ×2, 18 cm⁻¹, 2.7 km/s, 18 ps, 3.6%; branch 2 at q = (0, 1/13, 1/5), ×4, 27 cm⁻¹, 2.7 km/s, 9.1 ps, 3.4%; branch 2 at q = (1/5, 1/13, 0), ×4, 27 cm⁻¹, 2.7 km/s, 7.3 ps, 2.7%; branch 4 at q = (1/5, 0, −1/5), ×2, 35 cm⁻¹, 4.4 km/s, 4.5 ps, 2.6%; branch 2 at q = (0, 0, 1/5), ×2, 17 cm⁻¹, 2.7 km/s, 12 ps, 2.3%; branch 4 at q = (1/5, 1/13, 0), ×4, 47 cm⁻¹, 4.2 km/s, 1.8 ps, 1.6%. The modes nearest Γ also stand for the longer waves that the mesh misses, so their shares, and those of the lowest frequencies, depend on the mesh. The four-phonon rates are sampled at random, so the lifetime and share of a mode that is scattered mostly that way can be far off.", "It would be 11% higher without four-phonon scattering, the same with one isotope of each element, and 1% lower by relaxation times, which treat every collision as resisting the flow. Tunnelling between modes gives 51% of it, or 0.40 W/(m K), which is left out of the shares of the heat above. Our own correction for the longest sound waves, which phono3py's mesh samples poorly, gives 8% of the conductivity. In grains of 100 nm, whose walls scatter every phonon, it is 0.74 W/(m K), or 94% as much. That includes 0.40 W/(m K) of tunnelling, which was calculated again with the walls' scattering added to the modes' widths. Of the heat in those grains, tunnelling aside, half is carried below 44 cm⁻¹ and nine tenths below 151, and the lowest three branches carry 42%. With tunnelling, the conductivity within such a grain is 0.79 W/(m K) along a, 0.91 along b and 0.50 along c. Tunnelling isn't calculated again for the mean values without four-phonon scattering and with one isotope of each element, but is held at 0.40 W/(m K).", "By the fitted force constants, the lowest optical mode at Γ is 25 cm⁻¹, moving the atoms mostly along b, with 69% of its kinetic energy on In (33% on In2 and 32% on In3) and 30% on S (13% on S4); and the lowest mode of the waves that double the cell, at q = (0, 0, 1/2), is 21 cm⁻¹, moving the atoms mostly along b, with 75% of its kinetic energy on In (54% on In3 and 21% on In1) and 24% on S (13% on S1). Under 40 cm⁻¹ the fit can be off by tens of cm⁻¹, and can hide a weak instability. A mode can be low because its atoms are heavy, so these shares needn't show which atom is held most loosely.", "At 600 K its phonons are strongly damped. Heat then also shifts their frequencies, which is left out, and can change the value by a third or more.", "A separate calculation of its harmonic spectrum, by frozen waves, found no imaginary mode at its own wavevectors."]}, "run_times": {"this_property": ["Drawing of randomly displaced supercells: 1 s on 4 vCPUs (AMD EPYC).", "r²SCAN single point, 74 runs: from 10 s (60 atoms, 5 k-points) to 57 s (80 atoms, 2×2×2 k-mesh) on 16 vCPUs, summing to 28 min.", "r²SCAN DFPT permittivity and Born charges with their ground state (20 atoms, 40 k-points, further k-points of its own for the field's response): 50 s on 16 vCPUs (AMD EPYC).", "phono3py and FourPhonon, phonon Boltzmann transport with three-phonon scattering and randomly sampled four-phonon processes, after a fit of force constants to given forces (20 atoms, 325 three-phonon q-points): 6.5 min on 16 vCPUs (Intel Xeon).", "Together these used 9.3 vCPU-hours."]}}